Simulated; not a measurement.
{"formula": "ScCrN2", "space_group": "R-3m", "property": "surface energy and band edges", "of": {"face": "(1 1 -2 6)", "termination": "half a plane of N, with ScCr at 0.69 Å beneath it as cut"}, "method": {"name": "r²SCAN on a slab, with HSE06 for the band edges that are marked so", "program": "dft"}, "notes": ["The cut leaves half of one plane on each side, and a face that ends in a whole plane can have very different values.", "The slab is bare and stoichiometric. A learned potential (PET-OMat) chose its cut and starting positions, from which r²SCAN relaxed it, with its middle held.", "The remaining notes are on the crystal's structure and ground state.", "r²SCAN can choose the wrong magnetic order, or give one to a crystal that really has none."], "caution": "Some of these results are doubtful; see the notes after them.", "values": {"surface_energy_J_per_m2": null, "ionisation_energy_eV": null, "electron_affinity_eV": null}, "structure": {"cell": {"a": 3.064, "c": 14.709}, "sites": [["Sc", "3a", 0, 0, 0], ["Cr", "3b", 0, 0, 0.5], ["N", "6c", 0, 0, 0.2449]], "relaxed_in": "r²SCAN", "starting_structure": "a calculated one from the Alexandria database", "slab": {"atoms": 96, "thickness_A": 15.6, "surface_cell": {"a": 5.31, "b": 11.7, "gamma": 81.2}}}, "ground_state": {"method": "r²SCAN", "program": "dft", "energy_above_hull_meV_per_atom": 0, "magnetic_order": "antiferromagnetic"}, "notes_on_the_results": {"notes": ["The slab, or the cell that it's set against, may not have kept the crystal's state of spins and orbitals, since the slab has under a quarter of that cell's gap. So its figures are unreliable, and none is given as a value.", "The cut breaks 19.5 Cr–N (2.10 to 2.13 Å), 13.0 Sc–N (2.21 Å) and 13.0 Sc–Sc (3.06 to 3.07 Å) bonds per nm², besides 19.5 Sc–Cr (3.00 to 3.04 Å) and 6.5 Cr–Cr (3.06 Å) contacts, for the two new faces together.", "The remaining notes are on the crystal's structure and ground state.", "A non-collinear magnetic order, of which none was calculated, is likely to be lower.", "In its magnetic order, a distortion shifts atoms by up to 0.04 Å, which is averaged out in the structure that is given.", "Without a U, the gap in r²SCAN of a compound with moments on an open d shell can be several times too narrow."], "on_the_method": {"known_error": "None applies, since it gives no value."}}, "run_times": {"this_property": ["The learned potential PET-OMat, first guess at the structure, which DFT may not use (16 atoms): 10 s on 4 vCPUs (AMD EPYC).", "The learned potential PET-OMat, screening and relaxations of candidate slabs, 4 runs: from 39 s (at most 96 atoms, 1 face) to 2.3 min (at most 96 atoms, 9 faces) on 16 vCPUs, summing to 5.8 min.", "r²SCAN relaxation in a fixed cell, 12 runs (spin-polarised, cell with vacuum): from 53 s (48 atoms, 9 k-points, 5 steps) to 9.6 min (96 atoms, 12 k-points, 6 steps) on 16 vCPUs, summing to 40 min.", "r²SCAN single point, 20 runs (spin-polarised): from 11 s (16 atoms, 195 k-points) to 5.1 min (96 atoms, 18 k-points, cell with vacuum) on 16 vCPUs, summing to 32 min.", "r²SCAN single point (16 atoms, 96 k-points, spin-polarised): 23 s on 4 vCPUs (Intel Xeon).", "r²SCAN single point with band energies, 6 runs (spin-polarised, cell with vacuum): from 2.6 min to 8.5 min (both of those: 96 atoms, 18 k-points, bands at 22 k-points) on 16 vCPUs, summing to 31 min.", "r²SCAN single point with band energies (16 atoms, 48 k-points, bands at 1 k-point, spin-polarised): 13 s on 4 vCPUs (Intel Xeon).", "HSE06 single point with band energies (16 atoms, 48 k-points, bands at 8 k-points, spin-polarised): 85 s on 16 vCPUs (Intel Xeon).", "HSE06 single point, 6 runs (spin-polarised, cell with vacuum): from 1.8 min (48 atoms, 4 k-points) to 13 min (64 atoms, 8 k-points) on 16 vCPUs, summing to 50 min.", "Together these used 43 vCPU-hours.", "These runs were for 6 cuts of its faces together."]}}